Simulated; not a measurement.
{"formula": "La4PdGe3", "space_group": "Pmm2", "property": "magnetic moments under pressure", "method": {"name": "r²SCAN, from cells of slightly less and more volume with the shape and atoms relaxed, at 0 K", "program": "dft", "known_error": "In our tests of r²SCAN on three strongly magnetic metals, the net moment's fall with pressure was within 12% of the measured one in two of them, but three times too small in YFe₂, and in 29 crystals whose d ln m/d ln V was 1 or more, another meta-GGA found no magnetic order in half, and typically differed by a factor of two in the rest."}, "caution": "Some of these results are doubtful; see the notes after them.", "values": {"log_moment_slope_with_log_volume": -1.16, "hydrostatic_bulk_modulus_GPa": 62.7}, "structure": {"cell": {"a": 4.265, "b": 4.414, "c": 11.474}, "sites": [["La", "1a", 0, 0, 0], ["La", "1b", 0, 0.5, 0.4974], ["La", "1c", 0.5, 0, 0.7177], ["La", "1d", 0.5, 0.5, 0.2272], ["Pd", "1a", 0, 0, 0.2834], ["Ge", "1b", 0, 0.5, 0.7842], ["Ge", "1c", 0.5, 0, 0.4352], ["Ge", "1d", 0.5, 0.5, 0.9341]], "relaxed_in": "r²SCAN", "starting_structure": "a calculated one from the Alexandria database"}, "ground_state": {"method": "r²SCAN", "program": "dft", "energy_above_hull_meV_per_atom": 94, "magnetic_order": "ferromagnetic", "kind_of_order_is_decided_in_this_method": false}, "notes_on_the_results": {"notes": ["With 2% less and more volume (steps of 0.02 in ln V), and the shape and atoms relaxed, in the same magnetic order, the pressure changes by +1.31 and −1.20 GPa, which is a bulk modulus of 62.7 GPa. Each 1% of volume changes a by 0.35%, b by 0.22% and c by 0.44%.", "The integral of the spin density's size, which is 0.17 μB per atom, changes by +2.24% when squeezed and by −2.41% when stretched, so d ln m/d ln V is −1.16. The net moment changes by +0.005 and −0.003 μB per formula unit.", "Its elastic constants didn't settle whether the structure is mechanically stable, and these results are for it with its symmetry kept.", "The remaining notes are on the crystal's structure and ground state.", "The magnetic order is undecided, since the lowest states are too close to rank with confidence. DFT often gives a metal weak moments that the real one lacks, so this one's may not be real."]}, "run_times": {"this_property": ["r²SCAN relaxation in a fixed cell, 6 runs (32 atoms, 120 k-points, spin-polarised): from 4.0 min (3 steps) to 19 min (4 steps) on 16 vCPUs, summing to 79 min."]}}